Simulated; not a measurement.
{"formula": "MnSnF6", "space_group": "Fm-3m", "property": "magnetic ordering temperature, exchange couplings and magnons", "method": {"name": "r²SCAN+U (U = 1.7 eV on Mn) fit to collinear orders' energies, with a classical Monte Carlo", "program": "The DFT code and UppASD 6.0.2", "known_error": "On oxides and fluorides with a U it was mostly too low, and came within a quarter of the measured ordering temperature for 7 of 9 in our first test but only 1 of 11 in a second, where it gave 0.1 to 2 times the measured one, and it was far too high for a ferromagnetic iodide."}, "notes": ["The couplings are from the energies of collinear orders, with the relaxed crystal held. 10 runs were made, in cells of up to 32 atoms. The k-meshes have 16 to 36 points.", "The Curie–Weiss temperature is much rougher than an ordering temperature, and can have the wrong sign where couplings compete.", "A coupling's neighbours are the number of such pairs that an atom of its first site has, on average.", "With the same couplings, quantum spins S would have mean-field and Curie–Weiss temperatures (S + 1)/S times as large as these classical ones.", "With a U the couplings and magnons may still be too strong. Classical spins order too low, which can hide that in the temperature.", "The values leave out spin–orbit coupling.", "The remaining notes are on the crystal's structure and ground state.", "In our tests on five chlorides and bromides, the gap in r²SCAN with a U was up to 1.5 eV too narrow. We have tested no fluoride, whose gap may be several eV too narrow.", "r²SCAN+U can choose the wrong magnetic order, or give one to a crystal that really has none."], "caution": "Some of these results are doubtful; see the notes after them.", "structure": {"cell": {"a": 8.143}, "sites": [["Mn", "4a", 0, 0, 0], ["Sn", "4b", 0.5, 0.5, 0.5], ["F", "24e", 0.258, 0, 0]], "relaxed_in": "r²SCAN+U (U = 1.7 eV on Mn)", "starting_structure": "a calculated one from the Alexandria database"}, "values": {"neel_temperature_K": null, "mean_field_temperature_K": 14, "curie_weiss_temperature_K": -43, "model_keeps_the_order": true, "magnon_bandwidth_meV": 3.0, "fastest_magnon_speed_km_per_s": 1.8, "mean_spins_with_what_they_induce_μB": {"Mn": 5.0}, "chief_couplings": [{"pair": "Mn–Mn", "distance_Å": 5.76, "neighbours": 12, "spins": "67% opposed", "J_meV": -0.93}]}, "ground_state": {"method": "r²SCAN+U", "program": "dft", "energy_above_hull_meV_per_atom": 11, "magnetic_order": "antiferromagnetic"}, "notes_on_the_results": {"notes": ["They are fitted to E = −Σ J e·e over pairs of unit vectors, so a positive J favours parallel spins. There are 2 couplings, out to 8.1 Å, which take in those of longer bonds. Of the couplings, 1 is too small to tell from none, and taken as none. The fit misses the energies by 0.01 meV per spin, where those energies span 7.4 meV per spin.", "All of one atom's couplings add up to: Mn +3.71 meV. In such a sum each counts as positive where it favours this order. In the model, parallel spins lie 7.4 meV per spin above this order, with the structure held.", "In the model this order is stable against every small turn, so no spiral, canting or other order lies lower.", "In a classical Monte Carlo (UppASD) it orders at 4.8 K, against 14 K in mean field. In two directions or three the order has next to no stiffness against a slow twist, since its couplings are weak there, or cancel. The Monte Carlo's figure then rests on what little holds the order together, and on the shape of the sample that was simulated, so it isn't given as a value. Whether and where the real crystal orders would also depend on quantum fluctuations and on the anisotropy, which is left out.", "The magnons are from linear spin-wave theory without anisotropy. The long waves' speed in the slowest direction couldn't be settled.", "The remaining notes are on the crystal's structure and ground state.", "The crystal lies 11 meV per atom above another structure of this formula, one from the Materials Project in space group R-3."]}, "run_times": {"this_property": ["r²SCAN+U single point, 8 runs (spin-polarised): from 10 s (16 atoms, 32 k-points) to 35 s (32 atoms, 16 k-points) on 4 vCPUs (AMD EPYC), summing to 2.4 min.", "r²SCAN+U single point, 2 runs (32 atoms, 16 k-points, spin-polarised): 9 s each on 16 vCPUs (AMD EPYC).", "UppASD, classical Heisenberg Monte Carlo temperature scan with the model's ground state and spin waves (2 spins and 12 couplings per cell, supercells of some thousands of spins): 23 s on 16 vCPUs (AMD EPYC).", "Together these used 20 vCPU-minutes."]}}